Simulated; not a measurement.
{"formula": "Hf6CoRu5", "space_group": "Immm", "property": "electric field gradients and quadrupole couplings", "method": {"name": "r²SCAN", "program": "dft", "known_error": "In our tests on 74 crystals, none a known magnet or with a U, 83 quadrupole couplings lay typically 10% from the measured ones, but small ones can be far off, and in four salts with nearly degenerate d orbitals Fe's Mössbauer splittings were mostly 1.6 to 3 times too large."}, "notes": ["The gradients are for atoms at rest. Vzz is the tensor's principal value of largest size. A coupling is the size of eQVzz/h, for the isotope's tabulated quadrupole moment Q (Stone, IAEA, INDC(NDS)-0833, 2021). A site's number counts its element's sites in the structure's order.", "Spin–orbit coupling is left out, which can move the gradients at and beside Hf. In our tests it moved some heavy elements' by next to nothing, and Bi's in Bi₂Se₃ by over half.", "The gradients are those of the magnetic state, whose order, uneven filling of the orbitals or slight distortion can give a site a gradient or an asymmetry that the structure's symmetry forbids. Where it makes a site's atoms differ, the largest is given. An NQR line leaves out the hyperfine field of that order, which would split it.", "The remaining notes are on the crystal's structure and ground state.", "r²SCAN puts the magnetic metals Cr, Fe and Co too low in energy beside many of their compounds, so one that has been made can seem unstable, most of all where that element is among its competing phases.", "r²SCAN can give a metal moments that are too large, or that the real one lacks, and can choose the wrong order."], "caution": "Some of these results are doubtful; see the notes after them.", "values": {"sites": {"Hf1": {"Vzz_1e21_V_per_m2": 5.34, "asymmetry": 0.89, "isotope": "177Hf", "quadrupole_coupling_size_MHz": 435, "highest_NQR_line_MHz": 85.3}, "Hf2": {"Vzz_1e21_V_per_m2": 3.75, "asymmetry": 0.46, "isotope": "177Hf", "quadrupole_coupling_size_MHz": 306, "highest_NQR_line_MHz": 64.1}, "Co": {"Vzz_1e21_V_per_m2": 0.16, "asymmetry": 0.89, "Vzz_axis": "along b", "isotope": "59Co", "quadrupole_coupling_size_MHz": 1.63, "highest_NQR_line_MHz": 0.32}, "Ru1": {"Vzz_1e21_V_per_m2": 0.27, "asymmetry": 0.74, "isotope": "101Ru", "quadrupole_coupling_size_MHz": 2.96, "highest_NQR_line_MHz": 0.816}, "Ru2": {"Vzz_1e21_V_per_m2": 0.65, "asymmetry": 0.8, "isotope": "101Ru", "quadrupole_coupling_size_MHz": 7.21, "highest_NQR_line_MHz": 1.97}, "Ru3": {"Vzz_1e21_V_per_m2": 0.27, "asymmetry": 0.14, "isotope": "101Ru", "quadrupole_coupling_size_MHz": 2.96, "highest_NQR_line_MHz": 0.885}}}, "structure": {"cell": {"a": 4.563, "b": 6.433, "c": 13.696}, "sites": [["Hf", "4g", 0, 0.2478, 0], ["Hf", "8l", 0, 0.2513, 0.3342], ["Co", "2b", 0, 0.5, 0.5], ["Ru", "2c", 0.5, 0.5, 0], ["Ru", "4i", 0, 0, 0.1667], ["Ru", "4j", 0.5, 0, 0.3336]], "relaxed_in": "r²SCAN", "starting_structure": "a calculated one from the Alexandria database"}, "ground_state": {"method": "r²SCAN", "program": "dft", "energy_above_hull_meV_per_atom": 19, "magnetic_order": "antiferromagnetic", "kind_of_order_is_decided_in_this_method": false}, "notes_on_the_results": {"notes": ["At Co, a coarser mesh of k-points changes the gradient by 20%.", "By Löwdin's projections, Co's d orbitals hold 7.78 electrons, and dxy + dx²−y² − (dxz + dyz)/2 − dz² is 0.00, with z along the axis of Vzz. These counts move charge from anions to cations, so they compare only between sites with like neighbours, and to about 0.03 electron. A positive imbalance makes Vzz more positive, but uneven p orbitals, which aren't counted, often outweigh it.", "At Hf1, Hf2, Ru1, Ru2 and Ru3, a coarser mesh of k-points may change the gradient by up to a quarter, or by 0.04 × 10²¹ V/m² where it is small.", "Where the asymmetry is near 1, Vzz's sign and axis say little.", "The remaining notes are on the crystal's structure and ground state.", "The magnetic order is undecided, since the lowest states are too close to rank with confidence."]}, "run_times": {"this_property": ["r²SCAN single point with electric field gradients, 2 runs (24 atoms, spin-polarised): 3.5 min (216 k-points) and 4.5 min (480 k-points) on 16 vCPUs (Intel Xeon).", "r²SCAN single point (24 atoms, 288 k-points, spin-polarised): 6.0 min on 16 vCPUs (Intel Xeon).", "Together these used 3.7 vCPU-hours."]}}